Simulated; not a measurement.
{"formula": "Sr2MnUO6", "space_group": "P2_1/c", "property": "band gap", "method": {"name": "HSE06, without phonons or spin–orbit coupling, but for the values that name the coupling", "program": "dft", "known_error": "In our tests on eight chalcogenides of divalent manganese, HSE06 missed the measured gap by 0.3 eV on average, and was about 1 eV too narrow in the one oxide."}, "notes": ["That is with the moments along c, and is only an estimate, since a magnet's band edges may be other states in the two methods.", "Coordinates of k are in the reciprocal axes of the conventional cell.", "The remaining notes are on the crystal's structure and ground state.", "r²SCAN+U can choose the wrong magnetic order, or give one to a crystal that really has none."], "caution": "The crystal's structure or ground state is in some doubt; see the notes after the results.", "values": {"band_gap_eV": 2.42, "gap_type": "direct", "valence_top_at": "zone-boundary point k = (0.5, 0, 0)", "conduction_bottom_at": "zone-boundary point k = (0.5, 0, 0)", "least_direct_gap_eV": 2.42, "band_gap_with_spin_orbit_eV": 2.34, "sizes_of_the_largest_moments_within_atomic_spheres_μB": {"Mn": 4.23, "U": 0.14}}, "structure": {"cell": {"a": 5.836, "b": 5.918, "c": 10.095, "beta": 125.06}, "sites": [["Sr", "4e", 0.239, 0.0408, 0.7485], ["Mn", "2a", 0, 0, 0], ["U", "2d", 0.5, 0, 0.5], ["O", "4e", 0.1719, 0.2031, 0.4578], ["O", "4e", 0.2507, 0.7158, 0.4531], ["O", "4e", 0.3401, 0.0266, 0.2552]], "relaxed_in": "r²SCAN+U (U = 1.7 eV on Mn and 1 eV on uranium)", "starting_structure": "a calculated one from the Materials Project"}, "ground_state": {"method": "r²SCAN+U", "program": "dft", "energy_above_hull_meV_per_atom": 14, "band_gap_eV": 1.23, "band_gap_with_spin_orbit_eV": 1.15, "magnetic_order": "ferromagnetic", "kind_of_order_is_decided_in_this_method": false}, "notes_on_the_results": {"notes": ["Both edges belong to the majority spin.", "The valence bands are as high at the zone-boundary point k = (0, 0.5, 0.5), to within 0.01 eV.", "The gap with spin–orbit coupling is HSE06's, less the 0.08 eV that the coupling takes from the gap in r²SCAN+U on this structure.", "The remaining notes are on the crystal's structure and ground state.", "The magnetic order is undecided, since the lowest states are too close to rank with confidence."]}, "run_times": {"this_property": ["HSE06 single point with band energies (20 atoms, 24 k-points, bands at 8 k-points, spin-polarised): 5.0 min on 16 vCPUs (AMD EPYC)."]}}